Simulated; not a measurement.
{"formula": "AgTaO3", "space_group": "R-3c", "property": "point defect", "of": {"defect": "Cl on O's site"}, "method": {"name": "HSE06 supercell at one k-point, with the atoms held where r²SCAN left them after a search in PBEsol, and corrected for its size", "program": "VASP 6.6.1, with our DFT code for the band gap and the permittivities, and pydefect 0.10.1 for the correction"}, "notes": ["Only the nearest neighbours are listed, so longer bonds may be left out.", "A shallow level's depth isn't the hybrid's own, since the model takes its mass and permittivity from the study in r²SCAN. In such a compound of Ta, HSE06's gap may be too wide as well as too narrow, and the levels' depths err with it.", "The remaining notes are on the crystal's structure and ground state.", "r²SCAN puts Cu's and Ag's filled d levels too high, so such a compound's gap is typically 0.8 to 1.5 eV too narrow, and can close."], "caution": "Some of these results are doubtful; see the notes after them.", "structure": {"cell": {"a": 5.522, "c": 13.763}, "sites": [["Ag", "6a", 0, 0, 0.25], ["Ta", "6b", 0, 0, 0], ["O", "18e", 0.442, 0, 0.25]], "relaxed_in": "r²SCAN", "starting_structure": "a calculated one from the Materials Project"}, "values": {"host_band_gap_eV": 3.37, "stable_charges": [1, 0], "further_charges_may_be_stable": true, "transition_levels": [{"charges": "+1/0", "above_valence_band_eV": 3.37, "below_conduction_band_eV": 0.0, "kind": "shallow donor"}]}, "ground_state": {"method": "r²SCAN", "program": "our DFT code", "energy_above_hull_meV_per_atom": 0, "magnetic_order": "none"}, "notes_on_the_results": {"notes": ["Charges from +1 to −1 were calculated, in a supercell of 60 atoms whose images lie 9.6 Å apart. There, at one mean-value k-point, away from Γ, VASP relaxed ten defect structures with PBEsol, and then, with r²SCAN, the best at each charge that the defect held. A relaxation stops, often at its first step in the second functional, once it is predicted to gain under 4 meV more in the first or 8 meV in the second, and that gain is counted. One that runs out of steps may have up to 50 meV left. The size correction (after Kumagai and Oba) uses a static permittivity taken as over 200. In our DFT code's perturbation theory with r²SCAN a polar vibration is too near zero in frequency to fix the permittivity, and that vibration is taken as real and very soft.", "VASP then ran HSE06 on two of the defect's structures and on the perfect cell, with the atoms held. Those are the states that were stable in r²SCAN or might become so, and the hybrid hasn't tested any other charge. The valence-band top is the perfect cell's highest level, moved by r²SCAN's step from its k-point to the true top, and the gap of 3.4 eV is HSE06's by our DFT code. These values leave out spin–orbit coupling, which narrows the ground state's gap by 0.06 eV.", "As the Fermi level rises through the gap, the defect's charge goes from +1 to 0. (+1/0) is shallow: no deeper state of its electron was found, and a hydrogen-like model with a calculated band mass of 0.48 free-electron masses binds it by under 0.01 eV. No negative state was found to be stable in the gap.", "Counting from the valence-band top, the study from r²SCAN's energies, in the same gap, has (+1/0) shallow, under 0.01 eV from the conduction-band bottom by a hydrogen-like model.", "At a charge of +1, it has 2 Ag at 2.40 to 2.92 Å, 2 Ta at 2.43 Å and 4 O at 2.82 Å, where O had 2 Ta at 1.99 Å, 2 Ag at 2.44 to 2.81 Å and 4 O at 2.81 Å, and lies 0.4 Å off the site.", "At a charge of −1 the extra electrons spread widely from each of the search's usual starting structures that settled in PBEsol, whose conduction band lies too low. So four distorted starting structures were relaxed again at a k-point where that band lies 0.05 eV higher. None gave a settled structure with those electrons localised in the gap. A DX centre isn't ruled out."], "on_the_method": {"known_error": "Twenty donors' levels were 0.13 eV from measured ones on average, but the eight deeper than 0.1 eV were 0.3 off and the worst 1.2."}}, "run_times": {"this_property": ["Our DFT code, HSE06 single point with band energies (10 atoms, 4×4×4 k-mesh, bands at 2 k-points): 22 s on 16 vCPUs (AMD EPYC).", "Our DFT code, r²SCAN single point with band energies (10 atoms, 196 k-points, bands at 4 k-points): 9 s on 4 vCPUs (AMD EPYC).", "Our DFT code, r²SCAN DFPT Γ-point phonons, permittivity and Born charges with their ground state (10 atoms, 5×5×5 k-mesh, further k-points of its own for the field's response): 20 s on 16 vCPUs (AMD EPYC).", "Our DFT code, r²SCAN DFPT Γ-point phonons with their ground state (10 atoms, 8×8×8 k-mesh): 35 s on 16 vCPUs (AMD EPYC).", "pydefect, finite-size charge corrections, 11 runs: 2 to 3 s each on 4 vCPUs, summing to 29 s.", "Its runs, timed or not, include those on the perfect crystal, and the semilocal search for the defect's structures."]}}